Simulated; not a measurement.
{"series": "Core levels of the products of the adsorption of NO on bare silicides and aluminides", "what_changes": "the compound", "about": "These values are gathered from the members' own records, and the series may have further members that aren't given here. A pair of members is compared in the methods that have both. The methods disagree on it if two put it in opposite orders, each by more than any stated margin, and it's otherwise too close to tell if one is within that margin. Signs are counted likewise. A percentage is null where the mean size is within the margin. Agreement between methods doesn't show that they're right.", "quantities": [{"quantity": "O 1s binding energy from the Fermi level, in eV", "methods_and_checks": ["Plane-wave PAW DFT in VASP 6.6.1, as the difference of total energies with and without a core hole, corrected on a surface for the hole's periodic images. Each functional takes the same structure, which r²SCAN+rVV10 in our DFT code relaxed, mostly from a learned potential's proposal. Each element's binding energies are tied to one measured line, so the functionals' agreement on their size shows little, and it's their changes between members that test them. The runs have a frozen core, and on our test molecules r²SCAN's 2p shifts of Al, Si, P and S were on average 6 to 7% larger than all-electron PySCF's, by up to 0.6 eV, and some metals' were off by as large a share or more. A small shift whose initial- and final-state parts nearly cancel can be off by a larger one. A member with unlike atoms of an element gives the sort that its note names. Unless the quantity names an element, that atom can be of another element from one member to the next, as the one that binds comes first. Outside metals each face has its own zero, its vacuum level, so a change of binding energy between faces includes that of their potentials, and spectra wouldn't show it as it stands. Members can differ in their site and coverage, and their own records have the known errors."], "members": [{"member": "bare C54-TiSi₂(001)", "note": "1s of O, bonded to 2 Si and Ti of the surface; its sort is unchecked against measurements", "r²SCAN": 531.5, "RPBE": 531.4, "PBEsol": 531.57}, {"member": "bare NiSi(010), in the setting Pnma, whose b is the shortest axis", "note": "1s of O, bonded to 2 Si of the surface; its sort is unchecked against measurements", "r²SCAN": 530.42, "RPBE": 530.4, "PBEsol": 530.56}, {"member": "bare RuAl(110)", "note": "1s of O, bonded to 2 Al and 2 Ru of the surface; its sort is unchecked against measurements", "r²SCAN": 529.55, "RPBE": 529.61, "PBEsol": 529.81}], "agreement": {"margin": 0.1, "all methods": {"on_each_member's_sign": {"agree": 3, "disagree": 0}, "on_each_pair's_order": {"agree": 3, "disagree": 0}}, "RPBE against r²SCAN": {"on_each_member's_sign": {"agree": 3, "disagree": 0}, "on_each_pair's_order": {"agree": 3, "disagree": 0}, "mean_difference": -0.02, "mean_absolute_difference_as_percent_of_the_mean_size": 0.0, "mean_absolute_difference_in_changes_between_members_as_percent_of_their_mean_size": 8.2}, "PBEsol against r²SCAN": {"on_each_member's_sign": {"agree": 3, "disagree": 0}, "on_each_pair's_order": {"agree": 3, "disagree": 0}, "mean_difference": 0.157, "mean_absolute_difference_as_percent_of_the_mean_size": 0.0, "mean_absolute_difference_in_changes_between_members_as_percent_of_their_mean_size": 9.7}}}, {"quantity": "N 1s binding energy from the Fermi level, in eV", "methods_and_checks": ["Plane-wave PAW DFT in VASP 6.6.1, as the difference of total energies with and without a core hole, corrected on a surface for the hole's periodic images. Each functional takes the same structure, which r²SCAN+rVV10 in our DFT code relaxed, mostly from a learned potential's proposal. Each element's binding energies are tied to one measured line, so the functionals' agreement on their size shows little, and it's their changes between members that test them. The runs have a frozen core, and on our test molecules r²SCAN's 2p shifts of Al, Si, P and S were on average 6 to 7% larger than all-electron PySCF's, by up to 0.6 eV, and some metals' were off by as large a share or more. A small shift whose initial- and final-state parts nearly cancel can be off by a larger one. A member with unlike atoms of an element gives the sort that its note names. Unless the quantity names an element, that atom can be of another element from one member to the next, as the one that binds comes first. Outside metals each face has its own zero, its vacuum level, so a change of binding energy between faces includes that of their potentials, and spectra wouldn't show it as it stands. Members can differ in their site and coverage, and their own records have the known errors."], "members": [{"member": "bare C54-TiSi₂(001)", "note": "1s of N, bonded to 2 Si and 2 Ti of the surface; its sort is unchecked against measurements", "r²SCAN": 396.8, "RPBE": 396.81, "PBEsol": 397.01}, {"member": "bare NiSi(010), in the setting Pnma, whose b is the shortest axis", "note": "1s of N, bonded to 2 Si and 2 Ni of the surface; its sort is unchecked against measurements", "r²SCAN": 396.55, "RPBE": 396.63, "PBEsol": 396.85}, {"member": "bare RuAl(110)", "note": "1s of N, bonded to 2 Ru and Al of the surface; its sort is unchecked against measurements", "r²SCAN": 396.87, "RPBE": 396.97, "PBEsol": 397.19}], "agreement": {"margin": 0.1, "all methods": {"on_each_member's_sign": {"agree": 3, "disagree": 0}, "on_each_pair's_order": {"agree": 2, "disagree": 0, "too_close_to_tell": 1}}, "RPBE against r²SCAN": {"on_each_member's_sign": {"agree": 3, "disagree": 0}, "on_each_pair's_order": {"agree": 2, "disagree": 0, "too_close_to_tell": 1}, "mean_difference": 0.0633, "mean_absolute_difference_as_percent_of_the_mean_size": 0.0, "mean_absolute_difference_in_changes_between_members_as_percent_of_their_mean_size": 28.1}, "PBEsol against r²SCAN": {"on_each_member's_sign": {"agree": 3, "disagree": 0}, "on_each_pair's_order": {"agree": 2, "disagree": 0, "too_close_to_tell": 1}, "mean_difference": 0.277, "mean_absolute_difference_as_percent_of_the_mean_size": 0.1, "mean_absolute_difference_in_changes_between_members_as_percent_of_their_mean_size": 34.4}}}, {"quantity": "shift from the substrate's own line, of a surface atom that the species has changed, in eV", "methods_and_checks": ["Plane-wave PAW DFT in VASP 6.6.1, as the difference of total energies with and without a core hole, corrected on a surface for the hole's periodic images. Each functional takes the same structure, which r²SCAN+rVV10 in our DFT code relaxed, mostly from a learned potential's proposal. Each element's binding energies are tied to one measured line, so the functionals' agreement on their size shows little, and it's their changes between members that test them. The runs have a frozen core, and on our test molecules r²SCAN's 2p shifts of Al, Si, P and S were on average 6 to 7% larger than all-electron PySCF's, by up to 0.6 eV, and some metals' were off by as large a share or more. A small shift whose initial- and final-state parts nearly cancel can be off by a larger one. A member with unlike atoms of an element gives the sort that its note names. Unless the quantity names an element, that atom can be of another element from one member to the next, as the one that binds comes first. Outside metals each face has its own zero, its vacuum level, so a change of binding energy between faces includes that of their potentials, and spectra wouldn't show it as it stands. Members can differ in their site and coverage, and their own records have the known errors."], "members": [{"member": "bare C54-TiSi₂(001)", "note": "2p3/2 of surface Si bonded to Si and 3 Ti, and to O and N of the species; its sort is unchecked against measurements", "r²SCAN": 1.35, "RPBE": 1.25, "PBEsol": 1.22}, {"member": "bare NiSi(010), in the setting Pnma, whose b is the shortest axis", "note": "2p3/2 of surface Si bonded to 2 Ni, and to O and N of the species; its sort is unchecked against measurements", "r²SCAN": 0.82, "RPBE": 0.72, "PBEsol": 0.7}, {"member": "bare RuAl(110)", "note": "3d5/2 of surface Ru bonded to 6 Al and 4 Ru, and to N of the species; its sort is unchecked against measurements", "r²SCAN": 0.84, "RPBE": 0.77, "PBEsol": 0.77}], "agreement": {"margin": 0.1, "all methods": {"on_each_member's_sign": {"agree": 3, "disagree": 0}, "on_each_pair's_order": {"agree": 2, "disagree": 0, "too_close_to_tell": 1}}, "RPBE against r²SCAN": {"on_each_member's_sign": {"agree": 3, "disagree": 0}, "on_each_pair's_order": {"agree": 2, "disagree": 0, "too_close_to_tell": 1}, "mean_difference": -0.09, "mean_absolute_difference_as_percent_of_the_mean_size": 9.0, "mean_absolute_difference_in_changes_between_members_as_percent_of_their_mean_size": 5.7}, "PBEsol against r²SCAN": {"on_each_member's_sign": {"agree": 3, "disagree": 0}, "on_each_pair's_order": {"agree": 2, "disagree": 0, "too_close_to_tell": 1}, "mean_difference": -0.107, "mean_absolute_difference_as_percent_of_the_mean_size": 10.6, "mean_absolute_difference_in_changes_between_members_as_percent_of_their_mean_size": 11.3}}}]}